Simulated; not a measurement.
{"series": "Capture at the (+4/+3) level of S on an anion's site, in several hosts", "what_changes": "the host", "about": "These values are gathered from the members' own records, and the series may have further members that aren't given here. A pair of members is compared in the methods that have both. The methods disagree on it if two put it in opposite orders, each by more than any stated margin, and it's otherwise too close to tell if one is within that margin. Signs are counted likewise. A percentage is null where the mean size is within the margin. Agreement between methods doesn't show that they're right.", "quantities": [{"quantity": "the level above the valence band, in eV", "methods_and_checks": ["DFT, in supercells of 120 to 224 sites, with the screened hybrid HSE06, r²SCAN with 1/ε∞ of exact exchange (DD-r²SCAN), the middle-range hybrid HISS and plain r²SCAN. Each has its own band edges and its own curves, along the line between the two charges' minima. A small v is a vacancy. HSE06's levels passed their lab check, missing 55 measured ones, mostly in Si, Ge and GaN, by 0.13 eV on average (10% of the gap), while HISS's and r²SCAN's failed it. HSE06's differences within a host missed by 0.14 eV, nearly their own mean size, its only three in oxides were about 0.4 eV too shallow, and no gate oxide or silicon nitride was checked."], "members": [{"member": "S_O in crystalline InGaZnO₄, with Ga and Zn ordered in rows", "note": "It lies on site 4 of O's 4 kinds (3 In and 1 Zn at a mean 2.12 Å in the crystal). +4 is never the stable charge. +3 is never the stable charge. Its own record has further notes. In S_O(+4), S has left its site. In S_O(+3), S has left its site.", "HSE06": 2.08, "DD-r²SCAN": 2.57, "HISS": 2.72, "r²SCAN": 0.83}, {"member": "S_O in β-Ga₂O₃", "note": "Its own record has further notes. In S_O(+4), S has left its site. The search for starts, in HSE06 or r²SCAN, met a state well under its own lowest S_O(+4), at this charge or another, in which the host had rearranged further or another defect had formed. That state wasn't taken as a start.", "HSE06": 1.81, "DD-r²SCAN": 2.42, "HISS": 2.51, "r²SCAN": 0.67}, {"member": "S_O in monoclinic ZrO₂", "note": "It lies on site 2 of O's 2 kinds (3 Zr at a mean 2.09 Å in the crystal). +4 is never the stable charge. +3 is never the stable charge. Its own record has further notes. In S_O(+4), S has left its site. In S_O(+3), S has left its site.", "HSE06": 2.36, "DD-r²SCAN": 2.62, "HISS": 2.98, "r²SCAN": 1.33}, {"member": "S_O in monoclinic HfO₂", "note": "It lies on site 2 of O's 2 kinds (3 Hf at a mean 2.08 Å in the crystal). +3 is never the stable charge. Its own record has further notes. In S_O(+4), S has left its site. In S_O(+3), S has left its site. The search for starts, in HSE06 or r²SCAN, met a state well under its own lowest S_O(+4), at this charge or another, in which the host had rearranged further or another defect had formed. That state wasn't taken as a start.", "HSE06": 2.09, "DD-r²SCAN": 2.45, "HISS": 2.73, "r²SCAN": 1.1}, {"member": "S_O in rock-salt MgO", "note": "+3 is never the stable charge. Its own record has further notes. It's outside the gap in r²SCAN.", "HSE06": 1.19, "HISS": 1.97, "r²SCAN": -0.26}, {"member": "S_O in α-Al₂O₃", "note": "+3 is never the stable charge. Its own record has further notes. In S_O(+4), S has left its site. In S_O(+3), S has left its site.", "HSE06": 3.64, "DD-r²SCAN": 4.69, "HISS": 4.37, "r²SCAN": 2.61}]}, {"quantity": "the mean of the two charges' relaxation energies, in eV", "methods_and_checks": ["DFT, in supercells of 120 to 224 sites, with the screened hybrid HSE06, r²SCAN with 1/ε∞ of exact exchange (DD-r²SCAN), the middle-range hybrid HISS and plain r²SCAN. Each has its own band edges and its own curves, along the line between the two charges' minima. A small v is a vacancy. These missed their lab check: 20 in HSE06, mostly in GaN, were too large by 0.17 eV on average (53% of their mean), as an offset and not a factor, though changes within a host were good to 28%."], "members": [{"member": "S_O in crystalline InGaZnO₄, with Ga and Zn ordered in rows", "note": "It lies on site 4 of O's 4 kinds (3 In and 1 Zn at a mean 2.12 Å in the crystal). +4 is never the stable charge. +3 is never the stable charge. Its own record has further notes. In S_O(+4), S has left its site. In S_O(+3), S has left its site. HSE06's, DD-r²SCAN's, HISS's and r²SCAN's rest on an extended curve.", "HSE06": 2.34, "DD-r²SCAN": 2.54, "HISS": 2.75, "r²SCAN": 1.99}, {"member": "S_O in β-Ga₂O₃", "note": "Its own record has further notes. In S_O(+4), S has left its site. HSE06's, DD-r²SCAN's, HISS's and r²SCAN's rest on an extended curve. In r²SCAN the relaxation energy of S_O(+4) is from a calculated point that the curves leave out, where the carrier has partly spread."}, {"member": "S_O in monoclinic ZrO₂", "note": "It lies on site 2 of O's 2 kinds (3 Zr at a mean 2.09 Å in the crystal). +4 is never the stable charge. +3 is never the stable charge. Its own record has further notes. In S_O(+4), S has left its site. In S_O(+3), S has left its site.", "HSE06": 2.21, "DD-r²SCAN": 2.3, "HISS": 2.53, "r²SCAN": 1.93}, {"member": "S_O in monoclinic HfO₂", "note": "It lies on site 2 of O's 2 kinds (3 Hf at a mean 2.08 Å in the crystal). +3 is never the stable charge. Its own record has further notes. In S_O(+4), S has left its site. In S_O(+3), S has left its site.", "HSE06": 2.24, "DD-r²SCAN": 2.36, "HISS": 2.56, "r²SCAN": 1.97}, {"member": "S_O in rock-salt MgO", "note": "+3 is never the stable charge. Its own record has further notes. HSE06's and r²SCAN's rest on an extended curve.", "HSE06": 3.12, "DD-r²SCAN": 3.51, "HISS": 3.53}, {"member": "S_O in α-Al₂O₃", "note": "+3 is never the stable charge. Its own record has further notes. In S_O(+4), S has left its site. In S_O(+3), S has left its site.", "HSE06": 2.51, "DD-r²SCAN": 2.73, "HISS": 2.73, "r²SCAN": 2.44}]}, {"quantity": "the classical barrier to capturing an electron, in eV, where the level is in the gap and the curves give one under 2.5", "methods_and_checks": ["DFT, in supercells of 120 to 224 sites, with the screened hybrid HSE06, r²SCAN with 1/ε∞ of exact exchange (DD-r²SCAN), the middle-range hybrid HISS and plain r²SCAN. Each has its own band edges and its own curves, along the line between the two charges' minima. A small v is a vacancy. These missed their lab check: half of 16 in HSE06 were 0.12 to 2.3 eV where the measured activation energy is under 0.09, so a high one doesn't show that the real capture is slow."], "members": [{"member": "S_O in crystalline InGaZnO₄, with Ga and Zn ordered in rows", "note": "It lies on site 4 of O's 4 kinds (3 In and 1 Zn at a mean 2.12 Å in the crystal). +4 is never the stable charge. +3 is never the stable charge. Its own record has further notes. In S_O(+4), S has left its site. In S_O(+3), S has left its site. HSE06's, DD-r²SCAN's, HISS's and r²SCAN's rest on an extended curve.", "DD-r²SCAN": 0.08}, {"member": "S_O in β-Ga₂O₃", "note": "Its own record has further notes. In S_O(+4), S has left its site. HSE06's, DD-r²SCAN's, HISS's and r²SCAN's rest on an extended curve.", "HISS": 0.0}, {"member": "S_O in monoclinic ZrO₂", "note": "It lies on site 2 of O's 2 kinds (3 Zr at a mean 2.09 Å in the crystal). +4 is never the stable charge. +3 is never the stable charge. Its own record has further notes. In S_O(+4), S has left its site. In S_O(+3), S has left its site. In HSE06, DD-r²SCAN, HISS and r²SCAN the carrier moves to other atoms on the way to the conduction band, and the curves follow it."}, {"member": "S_O in monoclinic HfO₂", "note": "It lies on site 2 of O's 2 kinds (3 Hf at a mean 2.08 Å in the crystal). +3 is never the stable charge. Its own record has further notes. In S_O(+4), S has left its site. In S_O(+3), S has left its site. In HSE06 and HISS the carrier moves to other atoms on the way to the conduction band, and the curves follow it."}, {"member": "S_O in rock-salt MgO", "note": "+3 is never the stable charge. Its own record has further notes. HSE06's, DD-r²SCAN's and HISS's rest on an extended curve."}, {"member": "S_O in α-Al₂O₃", "note": "+3 is never the stable charge. Its own record has further notes. In S_O(+4), S has left its site. In S_O(+3), S has left its site. HSE06's, DD-r²SCAN's, HISS's and r²SCAN's rest on an extended curve."}]}, {"quantity": "the classical barrier to capturing a hole, in eV, where the level is in the gap and the curves give one under 2.5", "methods_and_checks": ["DFT, in supercells of 120 to 224 sites, with the screened hybrid HSE06, r²SCAN with 1/ε∞ of exact exchange (DD-r²SCAN), the middle-range hybrid HISS and plain r²SCAN. Each has its own band edges and its own curves, along the line between the two charges' minima. A small v is a vacancy. These missed their lab check: half of 16 in HSE06 were 0.12 to 2.3 eV where the measured activation energy is under 0.09, so a high one doesn't show that the real capture is slow."], "members": [{"member": "S_O in crystalline InGaZnO₄, with Ga and Zn ordered in rows", "note": "It lies on site 4 of O's 4 kinds (3 In and 1 Zn at a mean 2.12 Å in the crystal). +4 is never the stable charge. +3 is never the stable charge. Its own record has further notes. In S_O(+4), S has left its site. In S_O(+3), S has left its site.", "HSE06": 0.07, "HISS": 0.03}, {"member": "S_O in β-Ga₂O₃", "note": "Its own record has further notes. In S_O(+4), S has left its site. r²SCAN's rests on an extended curve."}, {"member": "S_O in monoclinic ZrO₂", "note": "It lies on site 2 of O's 2 kinds (3 Zr at a mean 2.09 Å in the crystal). +4 is never the stable charge. +3 is never the stable charge. Its own record has further notes. In S_O(+4), S has left its site. In S_O(+3), S has left its site.", "HSE06": 0.04}, {"member": "S_O in monoclinic HfO₂", "note": "It lies on site 2 of O's 2 kinds (3 Hf at a mean 2.08 Å in the crystal). +3 is never the stable charge. Its own record has further notes. In S_O(+4), S has left its site. In S_O(+3), S has left its site.", "HSE06": 0.06, "HISS": 0.04}, {"member": "S_O in rock-salt MgO", "note": "+3 is never the stable charge. Its own record has further notes."}, {"member": "S_O in α-Al₂O₃", "note": "+3 is never the stable charge. Its own record has further notes. In S_O(+4), S has left its site. In S_O(+3), S has left its site.", "HSE06": 0.08, "r²SCAN": 0.0}]}]}